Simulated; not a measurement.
{"material": "amorphous Si₂N₂O", "defect": "Br in place of N", "method": "These results are calculated by density functional theory, in the hybrid HSE06 unless a key names another functional. The film is modelled by 6 periodic cells, with no surface, which were chosen from 32 for a low energy, a wide gap and few dangling bonds. First the learned potential PET-MAD-S 1.6 quenched 1 from the melt at about 60 K/ps, with springs to keep hot anions from pairing; learned NEP potentials quenched 5 from the melt at about 4 K/ps and a chosen density, with springs against gas molecules, and the learned PET-MAD-S 1.6 annealed those. r²SCAN then aged each by keeping whichever of over 100 local disturbances lowered it, and r²SCAN+rVV10 relaxed it to zero stress. Plain r²SCAN then relaxed its atoms once more. Each site is a random N atom of a cell. The film only relaxes about the defect, and isn't melted or annealed with it, so an impurity that was there during growth may be bonded otherwise. Our plane-wave PAW DFT code relaxed each charge at fixed volume and spin, first in r²SCAN (500 eV) from distorted starts and from the neighbouring charges' structures, and then in HSE06 (450 eV) from the best of those, at the k-point (¼, ¼, ¼), with Γ too for the band edges. Spin–orbit coupling and zero-point motion are left out. Charged cells have Kumagai and Oba's correction, and vertical levels that of Gake et al., both in our own code, with the film's dielectric constants from perturbation theory in r²SCAN, at Γ in one to three of its cells.", "known_error": "In our tests, mostly on vacancies, H and main-group guests in oxides and nitrides, a site's thermodynamic level in HSE06 moved by 0.05 eV in VASP at the same structures (root mean square), by 0.2 in a cell four times as large, and by 0.2 with 60% more starts, which moved a mean of six sites by 0.1. Most hardly moved, and a few by 1 eV or more. Those starts moved HSE06's vertical levels by 0.4 eV, and formation energies in both HSE06 and r²SCAN by 0.2, apart from two sites in Si₃N₄. Where we compared them, HSE06's gaps of such cells lay from about 1.5 eV under measured ones (SiO₂ and AlN) to about 1 over (Nb₂O₅), so whether a level near an edge is in a real film's gap isn't settled.", "check_against_measurements": "We found no measured level of an identified defect in an amorphous nitride. In HSE06, eleven vertical levels in amorphous oxides were 0.9 eV from measured absorption, photoemission and detrapping energies (root mean square), which misses our bar of 0.6, though an absorption also has the attraction that these leave out. The error in a change was 1.2 eV, against 2.1 for predicting none. HSE06's thermodynamic levels in two silicate glasses failed against redox potentials in melts: under 80% of pairs were in order, and changes were worse than predicting none. A melt compensates each charge and these cells don't, and the errors follow the defect's charge, by about 1 eV for each unit.", "warnings": ["Some of these results are doubtful; see the notes after them."], "definitions": "A level is the Fermi level at which two relaxed charges are equal in energy, whatever barrier lies between them. A vertical level keeps the atoms of its first charge, and has no attraction between electron and hole. Each method's edges are its own highest filled and lowest empty levels of the same cell with nothing added. They can be tail states, and they and the film's own traps can lie on the miscoordinated atoms that a fast quench leaves. U is the level at which a charge gains an electron less that at which it loses one. It is given only at sites where every carrier is on or beside the defect, so its mean needn't be the difference of the mean levels. A carrier counts as spread if under about half of it lies in a sphere of 15 atoms' volume. So small a cell can't hold a shallow, hydrogen-like state. A state with no unpaired electron is spin-restricted. Each method has its own state of each charge, which is the lowest that it found, except that one with a spread carrier has to be 0.7 eV lower to count, and one with a carrier trapped elsewhere 0.5 eV. Charges that weren't tried can be lower, as the film itself can trap further carriers. A bond is any contact within 0.45 Å of the covalent radii's sum that no third atom bridges at over 80°. Formation energies have the Fermi level at the method's own valence edge, and exchange atoms with solid Br₂ and N₂ molecules. They leave out what the glass itself gained, where undoing the defect shows a gain.", "charges_tried": ["+2", "+1", "0", "−1"], "sites": 6, "levels": [{"charges": "+2/+1", "above_valence_edge_in_hse06_ev": {"mean": 1.6, "standard_deviation": 1.21, "sites": 6}, "below_conduction_edge_in_hse06_ev": {"mean": 3.08, "standard_deviation": 0.95, "sites": 6}, "above_valence_edge_by_site_in_hse06_ev": [2.86, 1.35, -0.47, 2.78, 1.48, 1.6], "above_valence_edge_where_all_carriers_are_on_or_beside_the_defect_in_hse06_ev": {"mean": 1.6, "sites": 1}, "above_valence_edge_in_r2scan_ev": {"mean": 0.82, "standard_deviation": 1.25, "sites": 6}, "notes_on_hse06": ["At 5 of the 6 sites a carrier lies mainly on the film's atoms beyond the defect's first neighbours at charge +1, in a trap that the film has anyway or that the defect made.", "At 1 of the 6 sites it lies below the valence edge, so charge +2 is at best metastable.", "At 1 of the 6 sites the spin changes on the atoms beside the Br, and hardly on the Br itself."]}, {"charges": "+1/0", "above_valence_edge_in_hse06_ev": {"mean": 0.79, "standard_deviation": 0.65, "sites": 6}, "below_conduction_edge_in_hse06_ev": {"mean": 3.89, "standard_deviation": 0.54, "sites": 6}, "above_valence_edge_by_site_in_hse06_ev": [1.66, 0.31, 0.34, 0.6, 0.27, 1.58], "above_valence_edge_where_all_carriers_are_on_or_beside_the_defect_in_hse06_ev": {"mean": 1.58, "sites": 1}, "above_valence_edge_in_r2scan_ev": {"mean": 0.21, "standard_deviation": 0.6, "sites": 6}, "notes_on_hse06": ["At 5 of the 6 sites a carrier lies mainly on the film's atoms beyond the defect's first neighbours at charge +1, in a trap that the film has anyway or that the defect made.", "At 1 of the 6 sites the spin changes on the atoms beside the Br, and hardly on the Br itself."]}, {"charges": "0/−1", "above_valence_edge_in_hse06_ev": {"mean": 3.68, "standard_deviation": 0.4, "sites": 6}, "below_conduction_edge_in_hse06_ev": {"mean": 1.01, "standard_deviation": 0.39, "sites": 6}, "above_valence_edge_by_site_in_hse06_ev": [3.7, 3.49, 3.22, 3.5, 4.39, 3.77], "above_valence_edge_where_all_carriers_are_on_or_beside_the_defect_in_hse06_ev": {"mean": 3.79, "standard_deviation": 0.52, "sites": 3}, "above_valence_edge_in_r2scan_ev": {"mean": 2.88, "standard_deviation": 0.3, "sites": 6}, "notes_on_hse06": ["At 3 of the 6 sites a carrier lies mainly on the film's atoms beyond the defect's first neighbours at charge −1, in a trap that the film has anyway or that the defect made.", "At 2 of the 6 sites the spin changes on the atoms beside the Br, and hardly on the Br itself."]}, {"charges": "+2/0", "above_valence_edge_in_hse06_ev": {"mean": 1.2, "standard_deviation": 0.82, "sites": 6}, "below_conduction_edge_in_hse06_ev": {"mean": 3.49, "standard_deviation": 0.57, "sites": 6}, "above_valence_edge_by_site_in_hse06_ev": [2.26, 0.83, -0.06, 1.69, 0.87, 1.59], "above_valence_edge_in_r2scan_ev": {"mean": 0.51, "standard_deviation": 0.81, "sites": 6}, "notes_on_hse06": ["At 1 of the 6 sites it lies below the valence edge, so charge +2 is at best metastable."]}], "vertical_levels": [{"from_charge": "+2", "to_charge": "+1", "above_valence_edge_in_hse06_ev": {"mean": 4.18, "sites": 1}, "below_conduction_edge_in_hse06_ev": {"mean": 0.44, "sites": 1}, "above_valence_edge_by_site_in_hse06_ev": [null, null, null, null, null, 4.18], "notes_on_hse06": ["At 5 of the 6 sites there is no value, as a carrier lay away from the defect, the orbital nearest the gap wasn't the defect's, the changed state wasn't found on it, or a calculation failed. The mean leaves such sites out."]}, {"from_charge": "+1", "to_charge": "+2", "above_valence_edge_in_hse06_ev": {"mean": -0.93, "sites": 1}, "below_conduction_edge_in_hse06_ev": {"mean": 5.55, "sites": 1}, "above_valence_edge_by_site_in_hse06_ev": [null, null, null, null, null, -0.93], "notes_on_hse06": ["At 5 of the 6 sites there is no value, as a carrier lay away from the defect, the orbital nearest the gap wasn't the defect's, the changed state wasn't found on it, or a calculation failed. The mean leaves such sites out.", "At 1 of the 6 sites it lies within the valence band."]}, {"from_charge": "+1", "to_charge": "0", "above_valence_edge_in_hse06_ev": {"mean": 2.74, "sites": 1}, "below_conduction_edge_in_hse06_ev": {"mean": 1.88, "sites": 1}, "above_valence_edge_by_site_in_hse06_ev": [null, null, null, null, null, 2.74], "notes_on_hse06": ["At 5 of the 6 sites there is no value, as a carrier lay away from the defect, the orbital nearest the gap wasn't the defect's, the changed state wasn't found on it, or a calculation failed. The mean leaves such sites out."]}, {"from_charge": "0", "to_charge": "+1", "above_valence_edge_in_hse06_ev": {"mean": 0.5, "sites": 1}, "below_conduction_edge_in_hse06_ev": {"mean": 4.12, "sites": 1}, "above_valence_edge_by_site_in_hse06_ev": [null, null, null, null, null, 0.5], "notes_on_hse06": ["At 5 of the 6 sites there is no value, as a carrier lay away from the defect, the orbital nearest the gap wasn't the defect's, the changed state wasn't found on it, or a calculation failed. The mean leaves such sites out."]}, {"from_charge": "0", "to_charge": "−1", "above_valence_edge_in_hse06_ev": {"mean": 5.42, "sites": 1}, "below_conduction_edge_in_hse06_ev": {"mean": -0.8, "sites": 1}, "above_valence_edge_by_site_in_hse06_ev": [null, null, null, null, null, 5.42], "notes_on_hse06": ["At 5 of the 6 sites there is no value, as a carrier lay away from the defect, the orbital nearest the gap wasn't the defect's, the changed state wasn't found on it, or a calculation failed. The mean leaves such sites out.", "At 1 of the 6 sites it lies within the conduction band."]}, {"from_charge": "−1", "to_charge": "0", "above_valence_edge_in_hse06_ev": {"mean": 1.96, "standard_deviation": 0.13, "sites": 3}, "below_conduction_edge_in_hse06_ev": {"mean": 2.74, "standard_deviation": 0.17, "sites": 3}, "above_valence_edge_by_site_in_hse06_ev": [null, 1.92, null, 1.85, 2.11, null], "notes_on_hse06": ["At 3 of the 6 sites there is no value, as a carrier lay away from the defect, the orbital nearest the gap wasn't the defect's, the changed state wasn't found on it, or a calculation failed. The mean leaves such sites out."]}], "u_by_charge_in_hse06_ev": {"+1": {"mean": -0.02, "sites": 1}}, "states_in_hse06": [{"charge": "+2", "sites_where_it_is_the_lowest_of_the_charges_tried_somewhere_in_the_gap": 5, "sites_by_unpaired_electrons": {"0": 6}, "bonds_of_the_added_Br": {"Si": {"mean_number": 1.8, "mean_length_angstrom": 2.29}}, "formation_energy_in_r2scan_ev": {"mean": 1.57, "standard_deviation": 1.78, "sites": 6}}, {"charge": "+1", "sites_by_where_its_carriers_lie": {"some trapped elsewhere in the film": 5, "on or beside the defect": 1}, "sites_where_it_is_the_lowest_of_the_charges_tried_somewhere_in_the_gap": 1, "sites_by_unpaired_electrons": {"1": 6}, "sites_by_element_with_most_spin": {"Si": 4, "N": 2}, "the_guests_spin_and_bonds_are_of": "the 1 of these sites with no carrier elsewhere", "spin_on_the_added_Br_where_the_state_has_unpaired_electrons": {"mean": 0.11, "sites": 1}, "bonds_of_the_added_Br": {"Si": {"mean_number": 2.0, "mean_length_angstrom": 2.29}}, "formation_energy_in_r2scan_ev": {"mean": 2.38, "standard_deviation": 0.99, "sites": 6}}, {"charge": "0", "sites_by_where_its_carriers_lie": {"on or beside the defect": 6}, "sites_where_it_is_the_lowest_of_the_charges_tried_somewhere_in_the_gap": 6, "sites_by_unpaired_electrons": {"0": 6}, "bonds_of_the_added_Br": {"Si": {"mean_number": 1.3, "mean_length_angstrom": 2.32}}, "formation_energy_in_r2scan_ev": {"mean": 2.59, "standard_deviation": 0.97, "sites": 6}}, {"charge": "−1", "sites_by_where_its_carriers_lie": {"some trapped elsewhere in the film": 3, "on or beside the defect": 3}, "sites_where_it_is_the_lowest_of_the_charges_tried_somewhere_in_the_gap": 6, "sites_by_unpaired_electrons": {"1": 6}, "sites_by_element_with_most_spin": {"Si": 6}, "the_guests_spin_and_bonds_are_of": "the 3 of these sites with no carrier elsewhere", "spin_on_the_added_Br_where_the_state_has_unpaired_electrons": {"mean": 0.11, "standard_deviation": 0.09, "sites": 3}, "bonds_of_the_added_Br": {"Si": {"mean_number": 1.3, "mean_length_angstrom": 2.55}}, "formation_energy_in_r2scan_ev": {"mean": 5.47, "standard_deviation": 0.76, "sites": 6}}], "film": {"cells": 6, "atoms_in_a_cell": {"N": 44, "O": 22, "Si": 44}, "atoms_of_all_its_cells_by_number_of_bonds_in_r2scan": {"N": {"2": 3, "3": 257, "4": 4}, "O": {"2": 128, "3": 4}, "Si": {"4": 259, "5": 5}}, "density_in_r2scan_rvv10_g_per_cm3": 2.84, "static_dielectric_constant_in_r2scan": 6.31, "electronic_dielectric_constant_in_r2scan": 3.33, "gap_in_hse06_ev": 4.68, "gap_in_r2scan_ev": 3.73, "cells_found_to_trap_one_hole_stably_with_nothing_added_in_hse06": "6 of 6", "level_of_that_hole_above_valence_edge_in_hse06_ev": {"mean": 0.44, "standard_deviation": 0.3, "sites": 6}, "cells_found_to_trap_one_electron_stably_with_nothing_added_in_hse06": "6 of 6", "level_of_that_electron_above_valence_edge_in_hse06_ev": {"mean": 3.75, "standard_deviation": 0.5, "sites": 6}}, "notes_on_the_results": {"warnings": ["In Si₃N₄, in both HSE06 and r²SCAN, a longer search lowered a few sites of defects in place of N by 2 eV or more, as the network rebonded about them, so these formation energies are the least settled."]}, "run_times": ["a batch of r²SCAN relaxations in our DFT code, 137 runs (110 atoms): 11 to 1,070 s each on 16 vCPUs (AMD EPYC).", "a batch of r²SCAN single points in our DFT code, 6 runs (110 atoms): 8 to 13 s each on 16 vCPUs (AMD EPYC).", "a batch of HSE06 relaxations in our DFT code, 40 runs (2 to 110 atoms): 13 to 1,066 s each on 16 vCPUs (AMD EPYC).", "a batch of HSE06 single points in our DFT code, 11 runs (110 atoms): 23 to 512 s each on 16 vCPUs (AMD EPYC)."]}